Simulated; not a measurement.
{"formula": "Cr4SnSe8", "space_group": "R-3m", "property": "electric field gradients and quadrupole couplings", "method": {"name": "r²SCAN", "program": "dft", "known_error": "In our tests on 74 crystals, none a known magnet or with a U, 83 quadrupole couplings lay typically 10% from the measured ones, but small ones can be far off, and in four salts with nearly degenerate d orbitals Fe's Mössbauer splittings were mostly 1.6 to 3 times too large."}, "notes": ["The gradients are for atoms at rest. Vzz is the tensor's principal value of largest size. A coupling is the size of eQVzz/h, for the isotope's tabulated quadrupole moment Q (Stone, IAEA, INDC(NDS)-0833, 2021). A site's number counts its element's sites in the structure's order.", "Spin–orbit coupling is left out, which can move the gradients at and beside Sn. In our tests it moved some heavy elements' by next to nothing, and Bi's in Bi₂Se₃ by over half.", "The gradients are those of the magnetic state, whose order, uneven filling of the orbitals or slight distortion can give a site a gradient or an asymmetry that the structure's symmetry forbids. Where it makes a site's atoms differ, the largest is given. An NQR line leaves out the hyperfine field of that order, which would split it.", "The remaining notes are on the crystal's structure and ground state.", "Without a U, r²SCAN can turn an insulating sulfide or selenide with moments into a metal, as r²SCAN did GaV₄S₈ in our tests, though most such metals had no gap in HSE06 either.", "r²SCAN can give a metal moments that are too large, or that the real one lacks, and can choose the wrong order."], "caution": "Some of these results are doubtful; see the notes after them.", "structure": {"cell": {"a": 7.252, "c": 19.818}, "sites": [["Cr", "3a", 0, 0, 0], ["Cr", "9e", 0.5, 0, 0], ["Sn", "3b", 0, 0, 0.5], ["Se", "6c", 0, 0, 0.2606], ["Se", "18h", 0.166, 0.834, 0.5949]], "relaxed_in": "r²SCAN", "starting_structure": "a calculated one from the Alexandria database"}, "values": {"sites": {"Cr1": {"Vzz_1e21_V_per_m2": 0.36, "asymmetry": 0.0, "Vzz_axis": "along c", "isotope": "53Cr", "quadrupole_coupling_size_MHz": 1.31, "highest_NQR_line_MHz": 0.654}, "Cr2": {"Vzz_1e21_V_per_m2": -1.83, "asymmetry": 0.28, "Vzz_axis": "towards a neighbouring Se", "isotope": "53Cr", "quadrupole_coupling_size_MHz": 6.65, "highest_NQR_line_MHz": 3.37}, "Sn": {"Vzz_1e21_V_per_m2": -2.98, "asymmetry": 0.0}, "Se1": {"Vzz_1e21_V_per_m2": -11.9, "asymmetry": 0.0}, "Se2": {"Vzz_1e21_V_per_m2": 14.1, "asymmetry": 0.51}}}, "ground_state": {"method": "r²SCAN", "program": "dft", "energy_above_hull_meV_per_atom": 63, "magnetic_order": "antiferromagnetic", "kind_of_order_is_decided_in_this_method": false}, "notes_on_the_results": {"notes": ["At Cr1, a coarser mesh of k-points changes the gradient by 17%.", "By Löwdin's projections, Cr1's d orbitals hold 4.78 electrons, and dxy + dx²−y² − (dxz + dyz)/2 − dz² is +0.05, with z along the axis of Vzz; Cr2's d orbitals hold 4.76 electrons, and dxy + dx²−y² − (dxz + dyz)/2 − dz² is −0.08, with z along the axis of Vzz. These counts move charge from anions to cations, so they compare only between sites with like neighbours, and to about 0.03 electron. A positive imbalance makes Vzz more positive, but uneven p orbitals, which aren't counted, often outweigh it.", "At Sn, Se1 and Se2, a coarser mesh of k-points may change the gradient by up to a quarter, or by 0.04 × 10²¹ V/m² where it is small.", "The remaining notes are on the crystal's structure and ground state.", "The magnetic order is undecided, since the lowest states are too close to rank with confidence."]}, "run_times": {"this_property": ["r²SCAN single point with electric field gradients, 2 runs (26 atoms, spin-polarised): 34 s (108 k-points) and 46 s (196 k-points) on 16 vCPUs (AMD EPYC).", "r²SCAN single point (26 atoms, 200 k-points, spin-polarised): 68 s on 16 vCPUs (AMD EPYC).", "Together these used 39 vCPU-minutes."]}}